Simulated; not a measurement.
{"formula": "GaS", "space_group": "P6_3/mmc", "property": "the elastic constants, and the bulk, shear and Young's moduli", "method": {"name": "small strains, starting from the crystal as relaxed in PBEsol", "program": "our DFT code", "run_in": "PBEsol", "as_run": ["Our DFT code strained the relaxed crystal, in PBEsol."], "by_quantity": ["bulk modulus: PBEsol, Hill's mean"], "in_general": "The cell is strained slightly along each independent direction, its atoms are relaxed, and the elastic constants are read from the stresses, in the ground state's own method and magnetic order. The moduli are Hill's means for a dense polycrystal at 0 K. They say how a perfect crystal gives at first, and nothing of when it yields or breaks. Our DFT code, VASP or ABINIT gives the forces and stresses, and our own scripts fit the constants to them. Outside our DFT code they also relax the atoms, and they correct VASP's stress for its cutoff."}, "notes": ["Our DFT code strained the relaxed crystal, in PBEsol."], "caution": "Some of these results are doubtful; see the notes after them.", "values": {"bulk_modulus_in_GPa": 22, "shear_modulus_in_GPa": 15, "Young's_modulus_in_GPa": 37}, "structure": {"cell": {"a": 3.568, "c": 16.029}, "sites": [["Ga", "4f", "1/3", "2/3", 0.174], ["S", "4f", "1/3", "2/3", 0.6062]], "relaxed_in": "PBEsol", "starting_structure": "a measured one from the Crystallography Open Database"}, "notes_on_the_results": {"notes": ["Elastic constants in GPa (atoms relaxed under strains of about 1%, x along a and y in the plane of a and b): C₁₁ = 110, C₁₂ = 27.4, C₁₃ = 3.7, C₃₃ = 10.9, C₄₄ = 3.9.", "A polycrystal, by Hill's mean: bulk modulus 21.8 GPa, shear modulus 15.1 GPa, Young's modulus 36.8 GPa, Poisson's ratio 0.22. The crystal is so anisotropic that the mean is only a rough guide, since Reuss's and Voigt's bounds put the bulk modulus between 10.2 and 33.4 GPa and the shear modulus between 7.2 and 23.0 GPa."]}, "run_times": {"this_calculation": ["Our DFT code, PBEsol relaxation in a fixed cell for the elastic constants, 5 runs (8 atoms, 128 k-points): from 3 s (1 step) to 28 s (6 steps) on 4 vCPUs (Intel Xeon), summing to 66 s."]}}